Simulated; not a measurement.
{"formula": "Zn2GeO4", "space_group": "R-3", "property": "relaxed structure and ground state", "method": {"name": "r²SCAN0", "program": "dft", "in_general": "The crystal is relaxed with density functional theory in a plane-wave PAW code, using r²SCAN0, a hybrid of r²SCAN with a quarter of exact exchange, with spin. DFT starts from a learned potential's guess (PET-MAD or PET-OMat) where that lies near the starting structure, and from the starting structure too where the guess goes far. A few collinear magnetic orders are tried wherever a moment survives, and the relaxation keeps the starting symmetry unless such an order lowers it. All this is at 0 K, for perfectly ordered crystals, without zero-point energy, spin–orbit coupling, a Hubbard U or long-range dispersion forces. Here r²SCAN relaxes each crystal first and searches its magnetic orders. r²SCAN0 then relaxes it again on a coarser k-mesh, and its energy is corrected to the usual mesh by the change that r²SCAN shows between the two. In HSE06, where we tested it, that leaves an error of about 2 meV per atom in an insulator, and up to 20 in a metal. Where both functionals give a crystal no moments and a gap of over 0.15 eV, and r²SCAN shows that the coarser mesh displaces its structure, that is corrected in the same way."}, "structure": {"cell": {"a": 14.179, "c": 9.472}, "sites": [["Zn", "18f", 0.0209, 0.2113, 0.0843], ["Zn", "18f", 0.0237, 0.2149, 0.417], ["Ge", "18f", 0.0192, 0.2141, 0.7499], ["O", "18f", 0.0028, 0.3275, 0.7489], ["O", "18f", 0.0835, 0.2086, 0.9031], ["O", "18f", 0.087, 0.2105, 0.5982], ["O", "18f", 0.1016, 0.214, 0.2502]], "relaxed_in": "r²SCAN0", "starting_structure": "a measured one from the Crystallography Open Database", "before_relaxation": {"space_group": "R-3", "cell": {"a": 14.27, "c": 9.581}, "sites": [["Zn", "18f", 0.021, 0.215, 0.083], ["Zn", "18f", 0.021, 0.215, 0.417], ["Ge", "18f", 0.021, 0.215, 0.75], ["O", "18f", 0.001, 0.329, 0.75], ["O", "18f", 0.091, 0.221, 0.904], ["O", "18f", 0.091, 0.222, 0.597], ["O", "18f", 0.109, 0.223, 0.25]]}}, "values": {"volume_Å3_per_atom": 13.09, "density_g_per_cm3": 4.85, "formation_energy_eV_per_atom": -1.816, "band_gap_eV": 5.25, "least_direct_gap_eV": 5.25, "magnetic_order": "none"}, "measured": ["Measured at an unlisted temperature: a = 14.270 Å and c = 9.581 Å (Soviet Physics Crystallography 15, 387, 1970; COD 9014631). The relaxed volume is 2.4% smaller. In the measured cell, the relaxed fractional coordinates put every atom within 0.16 Å of its measured place."], "notes_on_the_results": {"notes": ["Relaxed Zn₂GeO₄: space group R-3, 42 atoms in the primitive cell, 13.09 Å³ per atom, 4.85 g/cm³", "Neighbours: Zn1 and Zn2 have 4 O at 1.93 to 1.97 Å [ZnO₄ tetrahedron, angles 103 to 117°]. Ge has 4 O (3 at 1.74 and 1 at 1.75 Å) [GeO₄ tetrahedron, angles 106 to 112°]. O1, O2, O3 and O4 have 1 Ge at 1.74 to 1.75 Å and 2 Zn at 1.93 to 1.97 Å. The shortest Zn–Zn distance is 3.15 Å and Zn–Ge 3.15 Å.", "DFT ends in this structure both from the starting structure and from a learned potential's guess. Those two relaxations were in r²SCAN, from whose result r²SCAN0 went on.", "Formation energy: −1.816 eV per atom, from hcp Zn (space group P6_3/mmc), Ge (space group Fd-3m) and O₂ molecules.", "Magnetism: no moments.", "r²SCAN had relaxed the crystal to 13.28 Å³ per atom.", "Band gap (r²SCAN0): 5.25 eV, direct, at Γ. On this structure r²SCAN's gap is 2.84 eV, and direct."]}, "run_times": {"this_calculation": ["The learned potential PET-MAD, first guess at the structure, which DFT may not use (42 atoms): 16 s on 4 vCPUs (AMD EPYC).", "r²SCAN single point, 4 runs (42 atoms): from 10 s to 14 s (both of those: 80 k-points) on 16 vCPUs (AMD EPYC), summing to 47 s.", "r²SCAN single point (42 atoms, 3×3×3 k-mesh): 13 s on 4 vCPUs (AMD EPYC).", "r²SCAN relaxation, 2 runs (42 atoms, 3×3×3 k-mesh): 10 s (5 steps) and 12 s (4 steps) on 16 vCPUs (AMD EPYC).", "r²SCAN0 relaxation (42 atoms, 3×3×3 k-mesh, 5 steps): 85 s on 32 vCPUs (AMD EPYC).", "r²SCAN single point with band energies, 2 runs (42 atoms, 3×3×3 k-mesh): 5 s (bands at 3 k-points) and 34 s (bands at 47 k-points) on 16 vCPUs (AMD EPYC).", "r²SCAN0 single point (42 atoms, 3×3×3 k-mesh): 99 s on 16 vCPUs (Intel Xeon).", "Together these used 1.7 vCPU-hours."]}}